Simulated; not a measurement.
{"formula": "Nb5Fe", "space_group": "Cmmm", "property": "relaxed structure and formation energy", "method": {"name": "r²SCAN", "program": "dft", "known_error": "On magnetic metals in our tests, it missed measured formation enthalpies by 0.08 eV per atom and volumes by 2% on average. Its competing phases and elements may have used any of our builds. Put on one zero, their energies agreed within 0.13 meV per atom in nine of ten, but about one magnetic run in fifty ended in another state."}, "notes": ["A learned potential took the relaxation's first steps, and DFT finished it. No distortion of lower symmetry was looked for, except any that an order of spins or orbitals brings, so the crystal may be unstable against one.", "The hull is built from a list of measured and predicted phases of these elements, in the same method. Most of those were relaxed by a learned potential and then loosely by DFT, which in a few left the potential's cell as it was.", "In our tests the cohesive energies of 22 transition metals missed by 0.4 eV per atom on average, and a compound carries its elements' errors in proportion.", "The states at the Fermi level are averaged over about 0.1 eV.", "A label such as Nb1 counts that element's sites, in the structure's order.", "The formation energy is relative to bcc Nb and ferromagnetic bcc Fe.", "r²SCAN puts the magnetic metals Cr, Fe and Co too low in energy beside many of their compounds, so one that has been made can seem unstable, most of all where that element is among its competing phases. In our tests, the formation energies of CoSb, Co₂P, Zr₂Co, HfCo₂, FeGe, FeSi and Cr₃Si lay about 0.1 to 0.2 eV per atom above measured ones, but those of Pt's alloys with Cr or Fe (CrPt₃, FePt, FePt₃ and Fe₃Pt) lay about as far below.", "r²SCAN can give a metal moments that are too large, or that the real one lacks, and can choose the wrong order."], "structure": {"cell": {"a": 4.624, "b": 13.457, "c": 3.261}, "sites": [["Nb", "2a", 0, 0, 0], ["Nb", "4i", 0, 0.3396, 0], ["Nb", "4j", 0, 0.1646, 0.5], ["Fe", "2c", 0.5, 0, 0.5]], "relaxed_in": "r²SCAN", "before_relaxation": {"source": "a calculated one from the Alexandria database", "space_group": "Cmmm", "cell": {"a": 4.625, "b": 13.578, "c": 3.252}, "sites": [["Nb", "2a", 0, 0, 0], ["Nb", "4i", 0, 0.3412, 0], ["Nb", "4j", 0, 0.165, 0.5], ["Fe", "2c", 0.5, 0, 0.5]]}}, "values": {"formation_energy_eV_per_atom": 0.049, "energy_above_hull_meV_per_atom": 60, "cohesive_energy_eV_per_atom": 6.09, "band_gap_eV": 0.0, "states_at_fermi_level_per_eV_per_atom": 0.87, "unenhanced_sommerfeld_coefficient_mJ_per_K2_per_mol_of_atoms": 2.05, "density_g_per_cm3": 8.52, "volume_Å3_per_atom": 16.91, "magnetic_order": "antiferromagnetic", "kind_of_order_is_decided_in_this_method": true, "net_moment_μB_per_formula_unit": 0.0, "dimensions_of_bonding": 3, "is_polar": false, "nearest_neighbours_Å": {"Nb–Fe": 2.71, "Nb–Nb": 2.75}, "neighbours": {"Nb1": "10 Nb (4 at 2.75, 4 at 3.16 and 2 at 3.26 Å) and 4 Fe at 2.83 Å", "Nb2": "2 Fe at 2.71 Å and 12 Nb at 2.83 to 3.34 Å", "Nb3": "12 Nb (8 at 2.75 to 2.86 and 4 at 3.26 Å) and 2 Fe at 3.20 Å", "Fe": "12 Nb (4 at 2.71, 4 at 2.83 and 4 at 3.20 Å)"}, "shortest_distances_of_other_pairs_Å": {"Fe–Fe": 3.26}, "lowest_mixture_of_other_formulas": [{"formula": "Nb", "share_of_atoms": 0.691}, {"formula": "Nb6Fe7", "space_group": "R-3m", "share_of_atoms": 0.309, "formation_energy_eV_per_atom": -0.033, "structure_is_from": "the Materials Project"}], "energy_above_that_mixture_meV_per_atom": 60}, "notes_on_the_results": {"notes": ["Another structure of this formula, one from Alexandria in space group P4/mmm, lies 15 meV per atom below the crystal. That structure has a formation energy of 0.034 eV per atom and 17.0 Å³ per atom, and is listed with 6 atoms in its primitive cell. On its own mesh of k-points, that structure's gap is zero in r²SCAN."]}, "run_times": {"relaxation_and_ground_state": ["The learned potential PET-OMat, first guess at the structure, which DFT may not use (6 atoms): 10 s on 4 vCPUs (AMD EPYC).", "r²SCAN single point, 10 runs: from 8 s (6 atoms, 320 k-points, light settings) to 35 s (12 atoms, 160 k-points, spin-polarised, light settings) on 4 vCPUs (Intel Xeon), summing to 3.4 min.", "r²SCAN single point, 7 runs (spin-polarised): from 15 s (12 atoms, 192 k-points, light settings) to 36 s (24 atoms, 96 k-points, light settings) on 16 vCPUs (Intel Xeon), summing to 2.5 min.", "r²SCAN relaxation, 2 runs (6 atoms, spin-polarised): 20 s (864 k-points, 5 steps) and 24 s (384 k-points, 6 steps) on 16 vCPUs (Intel Xeon).", "r²SCAN single point, 2 runs (6 atoms, spin-polarised, light settings): 23 s (270 k-points) and 23 s (288 k-points) on 4 vCPUs (Intel Xeon).", "r²SCAN single point with band energies (12 atoms, 432 k-points, bands at 216 k-points, spin-polarised): 33 s on 16 vCPUs (Intel Xeon).", "Together these used 77 vCPU-minutes."]}}